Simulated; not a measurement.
{"formula": "ScS", "space_group": "Fm-3m", "property": "dilute substitutional solute", "of": {"solute": "Si"}, "method": {"name": "r²SCAN supercell, relaxed in a fixed cell and corrected for its strain", "program": "dft", "known_error": "In pure non-magnetic metals, plain r²SCAN missed 22 measured heats of solution by 0.13 eV on average and up to 0.5, 32 changes of volume by 0.6 Å³ and up to 3.8, with transition metals' the worst, and 18 bindings with a vacancy by 0.07 eV and up to 0.2, and all three heats at saturation were 0.3 to 0.7 eV too high; no compound was checked."}, "notes": ["One atom of Si took the place of one of S or Sc in a supercell of 54 atoms that repeats every 11.0 Å, and the atoms were relaxed in the fixed cell. Each of two unlike sites was calculated.", "The remaining notes are on the crystal's structure and ground state.", "A real form can lie above another if it is made at high pressure or temperature. DFT can also misrank two forms, as r²SCAN puts rutile above anatase, and hcp Co above bcc."], "caution": "The crystal's structure or ground state is in some doubt; see the notes after the results.", "values": {"replaces": "S", "heat_of_solution_from_its_element_eV": -1.75, "chemical_potential_of_the_replaced_atom_for_that_heat_from_its_element_eV": -4.1, "heat_of_solution_at_saturation_eV": 0.05, "change_of_volume_Å3_per_solute_atom": 6.5, "strongest_binding_with_a_neighbouring_vacancy_that_is_not_rare_at_that_chemical_potential_eV": -0.03, "that_vacancy_is_of": "S"}, "structure": {"cell": {"a": 5.209}, "sites": [["Sc", "4a", 0, 0, 0], ["S", "4b", 0.5, 0.5, 0.5]], "relaxed_in": "r²SCAN", "starting_structure": "a calculated one from the Materials Project"}, "ground_state": {"method": "r²SCAN", "program": "dft", "energy_above_hull_meV_per_atom": 16, "magnetic_order": "none"}, "notes_on_the_results": {"notes": ["Its heat of solution on S is −1.75 eV, counted from Si (space group Fd-3m), so dissolving it gives off heat. That is for the growth of the host that favours the solute most, with a chemical potential, counted from the element at 0 K, of −4.10 eV for S, in equilibrium with solid Sc₆S₅ from Alexandria. The heat would be 4.06 eV on Sc, in the growth that favours each. So those differences needn't be site preferences. The Si prefers the site of S to that of Sc by 6.65 eV where the host is grown poorest in S, and the site of S to that of Sc by 4.97 eV where it is poorest in Sc. At saturation the heat on S is 0.05 eV, with chemical potentials, counted from the elements at 0 K, of −0.96 eV for Si and −3.26 eV for S, in equilibrium with solid Sc₆SiS₅ from Alexandria. That heat depends on how stable solid Sc₆SiS₅ really is, for which only a predicted structure was used. The higher the heat at saturation, the less dissolves.", "With the Si on S, relaxing moves the nearest atoms: 6 Sc by 0.03 Å inwards. The Si stays on the site, and as nearest neighbours has 6 Sc at 2.58 Å. By the cell's stress and the host's bulk modulus, each atom of Si would swell the crystal by 6.5 Å³, or 37% of a mean atom's volume. This state has no moments, and no run started with one on the solute.", "On Sc the Si would change the volume by −0.3 Å³, and has 6 S at 2.52 Å.", "Its binding energy with a vacancy of S at 3.68 Å is −0.03 eV, which is too little to tell from none. There the Si, which is on S, moves 0.05 Å towards the empty site. With other neighbours it is −0.71 eV for Sc at 2.60 Å. Each is counted from the solute and the vacancy in cells of their own, with every cell corrected for its strain. A lone vacancy takes 0.14 eV on S and 0.76 eV on Sc, in the growth for which the heat of solution is given. A kind that takes over 0.3 eV more than the cheapest is rare, and its binding doesn't count.", "No site between the atoms was calculated. Each cell was relaxed again after the Si, or a lone vacancy's neighbour, had been pushed 0.3 Å off its place, so that no symmetry could hold it. That gained no more than 0.02 eV. A lower form may still have been missed. Zero-point motion and the entropy of vibrations are left out.", "The remaining notes are on the crystal's structure and ground state.", "The crystal lies 16 meV per atom above another structure of this formula, one built by analogy with a form of ScTe, in space group P6_3/mmc."]}, "run_times": {"this_property": ["Choice of a supercell: 4 s on 16 vCPUs (AMD EPYC).", "r²SCAN single point (2 atoms, 18×18×18 k-mesh): 4 s on 4 vCPUs (AMD EPYC).", "r²SCAN single point, 2 runs (2 atoms, 18×18×18 k-mesh): 7 s each on 4 vCPUs (AMD EPYC).", "r²SCAN single point, 12 runs: from 8 s (53 atoms, 16 k-points, spin-polarised) to 1.9 min (53 atoms, 6×6×6 k-mesh) on 16 vCPUs (AMD EPYC), summing to 6.5 min.", "r²SCAN relaxation in a fixed cell, 18 runs (16 k-points): from 11 s to 45 s (both of those: 54 atoms, 5 steps) on 16 vCPUs (AMD EPYC), summing to 7.3 min.", "Together these used 3.7 vCPU-hours.", "Its runs, timed or not, include those on the perfect crystal, but not any shared ones behind its elements' energies and its competing phases."]}}